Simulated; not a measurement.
{"formula": "Cs2BiSb2", "space_group": "Fmmm", "property": "spin–orbit splittings at the band edges", "method": {"name": "r²SCAN with spin–orbit coupling", "program": "dft", "known_error": "In our tests on 11 semiconductors with no atom heavier than tellurium, r²SCAN's split-off energies were typically 5% under the measured ones (in Carrier and Wei, arXiv:cond-mat/0403409), while its gaps are usually too narrow, and its spin splittings have had only one test against measurement (Sakano et al., arXiv:1205.3005)."}, "notes": ["The bands, and so the gap, were made self-consistent with spin–orbit coupling, with no atom moved.", "The crystal has an inversion, which with time reversal keeps every level twofold, so no band's spins are split.", "Coordinates of k are in the reciprocal axes of the conventional cell.", "The remaining notes are on the crystal's structure and ground state.", "Without spin–orbit coupling, the gap in r²SCAN+rVV10 of a compound of Pb, Bi or Po can be far wider than the real one, as it is in PbTe and Bi₂Te₃."], "structure": {"cell": {"a": 9.906, "b": 11.638, "c": 16.482}, "sites": [["Cs", "8f", 0.25, 0.25, 0.25], ["Cs", "8h", 0, 0.2508, 0], ["Bi", "8i", 0, 0, 0.3273], ["Sb", "16n", 0.2494, 0, 0.416]], "relaxed_in": "r²SCAN+rVV10", "starting_structure": "a calculated one, made by putting other elements into a structure from the Materials Project or the Crystallography Open Database and relaxing it with the learned potential PET-OMat"}, "values": {"r²SCAN_gap_without_the_coupling_eV": 0.34, "r²SCAN_gap_with_the_coupling_eV": 0.3, "valence_top_at": "zone-boundary point k = (0, 1, 0)", "conduction_bottom_at": "zone-boundary point k = (0, 1, 0)", "valence_spin_splitting_meV": 0, "valence_spin_splitting_coefficient_α_eV_Å": 0, "conduction_spin_splitting_meV": 0, "conduction_spin_splitting_coefficient_α_eV_Å": 0}, "ground_state": {"method": "r²SCAN+rVV10", "program": "dft", "energy_above_hull_meV_per_atom": 30, "magnetic_order": "none"}, "notes_on_the_results": {"notes": ["Without the coupling, neither edge is a threefold level that lies clear of the other bands, so no split-off energy is given."]}, "run_times": {"this_property": ["r²SCAN single point, 2 runs (10 atoms): 8 s (3×3×3 k-mesh) and 27 s (96 k-points) on 4 vCPUs (Intel Xeon).", "r²SCAN single point with band energies, 2 runs (10 atoms, 45 k-points): 9 s (bands at 12 k-points) and 23 s (bands at 71 k-points) on 4 vCPUs (Intel Xeon 6975P-C).", "r²SCAN+SOC single point with band energies (10 atoms, 45 k-points, with a search for the band edges over many further k-points): 36 s on 16 vCPUs (Intel Xeon).", "Together these used 14 vCPU-minutes."]}}